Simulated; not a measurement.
{"formula": "PtS", "space_group": "P4_2/mmc", "property": "point defect", "of": {"defect": "Br on S's site"}, "method": {"name": "HSE06 supercell at one k-point, with the atoms held where r²SCAN left them after a search in PBEsol, and corrected for its size", "program": "VASP 6.6.1, with our DFT code for the band gap and the permittivities, and pydefect 0.10.1 for the correction", "known_error": "Twenty donors' levels were 0.13 eV from measured ones on average, but the eight deeper than 0.1 eV were 0.3 off and the worst 1.2."}, "notes": ["Charges from +1 to −1 were calculated, in a supercell of 48 atoms whose images lie 9.9 Å apart. There, at one k-point, VASP relaxed seven defect structures with PBEsol, and then, with r²SCAN, the best at each charge that the defect held. A relaxation stops, often at its first step in the second functional, once it is predicted to gain under 4 meV more in the first or 8 meV in the second, and that gain is counted. One that runs out of steps may have up to 50 meV left. The size correction (after Kumagai and Oba) uses a static permittivity of 12.3 to 16.5 by axis.", "Only the nearest neighbours are listed, so longer bonds may be left out."], "caution": "Some of these results are doubtful; see the notes after them.", "structure": {"cell": {"a": 3.495, "c": 6.112}, "sites": [["Pt", "2c", 0, 0.5, 0], ["S", "2e", 0, 0, 0.25]], "relaxed_in": "r²SCAN", "starting_structure": "a measured one from the Crystallography Open Database"}, "values": {"host_band_gap_eV": 1.66, "stable_charges": [1, 0], "transition_levels": [{"charges": "+1/0", "above_valence_band_eV": null, "below_conduction_band_eV": null}]}, "ground_state": {"method": "r²SCAN", "program": "our DFT code", "energy_above_hull_meV_per_atom": 0, "magnetic_order": "none"}, "notes_on_the_results": {"notes": ["VASP then ran HSE06 on three of the defect's structures and on the perfect cell, with the atoms held. Those are the states that were stable in r²SCAN or might become so, and the hybrid hasn't tested any other charge. The valence-band top is the perfect cell's highest level, moved by r²SCAN's step from its k-point to the true top, and the gap of 1.7 eV is HSE06's by our DFT code. These values leave out spin–orbit coupling, which narrows the ground state's gap by 0.09 eV.", "A carrier that is widely spread in r²SCAN isn't shown to be localised in the hybrid. In so small a cell its exchange with itself and the size correction then make its level too deep, so that isn't settled.", "As the Fermi level rises through the gap, the defect's charge goes from +1 to 0. (+1/0) isn't settled, and came out 1.54 eV above the valence-band top and 0.12 eV below the conduction-band bottom. No negative state was found to be stable in the gap (though the crossing (0/−1) lies only 0.19 eV inside the conduction band).", "Counting from the valence-band top, the study from r²SCAN's energies, in the same gap, has (+1/0) shallow, about 0.024 eV from its own band's edge by a hydrogen-like model.", "At a charge of +1, it has 4 Pt at 2.44 Å, where S had 4 Pt at 2.32 Å. At a charge of 0, with one unpaired electron and 49% of the atoms' spin on four Pt, it has 4 Pt at 2.44 Å, where S had 4 Pt at 2.32 Å.", "The remaining notes are on the crystal's structure and ground state.", "Learned potentials relaxed some other structures of this formula and put them higher, and DFT didn't calculate them, so one may still be lower.", "At its size, the gap in r²SCAN is typically 20 to 40% too narrow, by our tests, and can be under half the real one."]}, "run_times": {"this_property": ["Our DFT code, r²SCAN single point (4 atoms, 128 k-points): 1 s on 4 vCPUs (AMD EPYC).", "Our DFT code, HSE06 single point with band energies (4 atoms, 216 k-points, bands at 2 k-points): 30 s on 16 vCPUs (AMD EPYC).", "Our DFT code, r²SCAN single point with band energies (4 atoms, 405 k-points, bands at 4 k-points): 3 s on 4 vCPUs (AMD EPYC).", "Our DFT code, r²SCAN DFPT Γ-point phonons, permittivity and Born charges with their ground state (4 atoms, 486 k-points, 800-point k-mesh for the field's response in a reduced basis): 63 s on 16 vCPUs (AMD EPYC).", "pydefect, finite-size charge corrections, 9 runs: 2 to 3 s each on 4 vCPUs (Intel Xeon), summing to 19 s.", "Its runs, timed or not, include those on the perfect crystal, and the semilocal search for the defect's structures."]}}